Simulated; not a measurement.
{"series": "Wet etching of Si(OH)F₂–CH₃, with 3 further water molecules", "what_changes": "the etchant", "about": "These values are gathered from the members' own records, and the series may have further members that aren't given here. A pair of members is compared in the methods that have both. The methods disagree on it if two put it in opposite orders, each by more than any stated margin, and it's otherwise too close to tell if one is within that margin. Signs are counted likewise. A percentage is null where the mean size is within the margin. Agreement between methods doesn't show that they're right.", "quantities": [{"quantity": "the free-energy barrier at 25 °C, in kJ/mol, as the largest rise from the separate reactants, their complex or an intermediate", "methods_and_checks": ["Each cluster is a free molecule, whose name gives the bond that breaks after a dash, or as atoms 1 and 2 of its SMILES, and one step's rate isn't a film's etch rate. The functionals' values are def2-TZVPD single points by PySCF 2.15.1, in SMD water unless another continuum is named, on B3LYP-D4's structures, which a learned potential proposed, and with B3LYP-D4's vibrations. Any CCSD(T) is Psi4 1.11's DLPNO, with MP2's correction to the basis limit and ωB97M-V's solvation. The separate reactants are the cluster alone, and the etchant with its waters, each at 1 mol/L but for water, which is pure. Every method's barrier is along the path whose top is the lowest found by ωB97M-V, though it may start from a minimum beside that path, and every method's highest free energy is on that same path, which needn't be the lowest by the other methods. These calculations missed their check against measurements. ωB97M-V's barriers are 13 kJ/mol (17%) off on average for molecules in water, and order 49 of 53 clearly different pairs rightly, but its differences are about as far off as the measured ones are large. Against films' etch rates it's 27 kJ/mol (30%) off for Si, Ge and their compounds, and 44 (54%) too low for metals' oxides. It orders only 24 of 35 clear pairs of films rightly, and wrongly makes nitride faster than silica in dilute HF, and Ge slower than Si in H₂O₂.", {"for": ["OH⁻", "H₃O⁺ (hydrolysis)", "water, helped by NH₃", "water, helped by ethylenediamine", "OH⁻ with N(CH₃)₄⁺"], "about": "Water's own path also runs in such a bath, so a barrier above water's doesn't mean that this etchant slows the step."}, {"for": ["H₃O⁺ (hydrolysis)"], "about": "H₃O⁺ has to stay beside the bond, and one of its own few waters attacks, so its barrier is probably higher than in a bath. "}, {"for": ["two HF", "HF with H₃O⁺", "F⁻ with NH₄⁺", "OH⁻ with N(CH₃)₄⁺", "H₂O₂ with F⁻, as an oxidant", "H₂SO₅, as an oxidant"], "about": "The etchant's parts start together, and the cost of bringing them together from a dilute bath is left out."}, {"for": ["H₂O₂, as an oxidant", "HO₂⁻, as an oxidant", "peracetic acid, as an oxidant", "H₂O₂ with F⁻, as an oxidant", "H₂SO₅, as an oxidant"], "about": "In our oxidations by peroxides, ωB97M-V is on average 14 kJ/mol (about 12% of the barrier) above CCSD(T) at 100 highest saddles whose O–O is over 1.7 Å, by up to 49, but on average level with it at 292 shorter ones. So a barrier with a long O–O is probably too high, and its choice between two mechanisms with unlike O–O lengths is unreliable."}, {"for": ["H₂O₂, as an oxidant", "HO₂⁻, as an oxidant", "peracetic acid, as an oxidant", "H₂O₂ with F⁻, as an oxidant", "H₂SO₅, as an oxidant"], "about": "The products' complex is the lowest oxidised form that was found, which may lie further steps beyond the last saddle."}], "members": [{"member": "water", "note": "Associative.", "ωB97M-V": 164.6, "PBE0-D3(BJ)": 159.9, "r²SCAN-D4": 145.6, "LC-ωPBE-D3(BJ)": 162.3, "CCSD(T)": 177.2, "ωB97M-V in C-PCM": 174.2}, {"member": "OH⁻", "note": "Associative.", "ωB97M-V": 151.3, "PBE0-D3(BJ)": 143.2, "r²SCAN-D4": 132.5, "LC-ωPBE-D3(BJ)": 157.2, "CCSD(T)": 155.6, "ωB97M-V in C-PCM": 147.6}, {"member": "H₃O⁺ (hydrolysis)", "note": "Associative.", "PBE0-D3(BJ)": 185.9, "r²SCAN-D4": 171.3, "LC-ωPBE-D3(BJ)": 188.3, "CCSD(T)": 202.1, "ωB97M-V in C-PCM": 197.3}, {"member": "HF", "note": "Associative.", "ωB97M-V": 147.1, "PBE0-D3(BJ)": 145.3, "r²SCAN-D4": 130.4, "LC-ωPBE-D3(BJ)": 148.2, "CCSD(T)": 156.2, "ωB97M-V in C-PCM": 154.7}, {"member": "F⁻", "note": "Associative.", "ωB97M-V": 151.5, "PBE0-D3(BJ)": 153.3, "r²SCAN-D4": 135.7, "LC-ωPBE-D3(BJ)": 159.3, "CCSD(T)": 161.5, "ωB97M-V in C-PCM": 143.3}, {"member": "HF₂⁻", "note": "Associative. Its record lists a doubt.", "ωB97M-V": 131.9, "PBE0-D3(BJ)": 134.7, "r²SCAN-D4": 114.4, "LC-ωPBE-D3(BJ)": 142.5, "CCSD(T)": 141.1, "ωB97M-V in C-PCM": 129.9}, {"member": "two HF", "note": "Associative. Its zero leaves out the coming together of HF and HF from a dilute bath, whose free energy is +4 kJ/mol by ωB97M-V at 1 mol/L, from three waters round each. Its record lists a doubt.", "ωB97M-V": 136.9, "PBE0-D3(BJ)": 150.0, "r²SCAN-D4": 126.0, "LC-ωPBE-D3(BJ)": 149.3, "CCSD(T)": 147.7, "ωB97M-V in C-PCM": 158.0}, {"member": "HF with H₃O⁺", "note": "Associative. Its zero leaves out the coming together of HF and H₃O⁺ from a dilute bath, whose free energy is +21 kJ/mol by ωB97M-V at 1 mol/L, from three waters round each.", "ωB97M-V": 149.6, "PBE0-D3(BJ)": 149.1, "r²SCAN-D4": 135.8, "LC-ωPBE-D3(BJ)": 153.3, "CCSD(T)": 155.0, "ωB97M-V in C-PCM": 156.9}, {"member": "F⁻ with NH₄⁺", "note": "Associative. Its zero leaves out the coming together of F⁻ and NH₄⁺ from a dilute bath, whose free energy is −6 kJ/mol by ωB97M-V at 1 mol/L, from three waters round each.", "ωB97M-V": 161.8, "PBE0-D3(BJ)": 162.4, "r²SCAN-D4": 145.0, "LC-ωPBE-D3(BJ)": 167.6, "CCSD(T)": 173.7, "ωB97M-V in C-PCM": 154.7}, {"member": "H₃PO₄", "note": "Associative.", "ωB97M-V": 166.0, "PBE0-D3(BJ)": 159.8, "r²SCAN-D4": 145.2, "LC-ωPBE-D3(BJ)": 164.3, "ωB97M-V in C-PCM": 169.0}, {"member": "water, helped by NH₃", "note": "Associative.", "ωB97M-V": 147.9, "PBE0-D3(BJ)": 143.6, "r²SCAN-D4": 128.3, "LC-ωPBE-D3(BJ)": 146.7, "CCSD(T)": 158.9, "ωB97M-V in C-PCM": 154.4}, {"member": "water, helped by ethylenediamine", "note": "Associative.", "ωB97M-V": 143.5, "PBE0-D3(BJ)": 144.3, "r²SCAN-D4": 130.5, "LC-ωPBE-D3(BJ)": 143.6, "ωB97M-V in C-PCM": 150.2}, {"member": "OH⁻ with N(CH₃)₄⁺", "note": "Associative. Its zero leaves out the coming together of C₄H₁₂N⁺ and OH⁻ from a dilute bath, whose free energy is +6 kJ/mol by ωB97M-V at 1 mol/L, from three waters round each.", "ωB97M-V": 140.6, "PBE0-D3(BJ)": 138.8, "r²SCAN-D4": 131.8, "LC-ωPBE-D3(BJ)": 144.9, "ωB97M-V in C-PCM": 145.6}, {"member": "NH₂O⁻", "note": "Associative.", "ωB97M-V": 124.0, "PBE0-D3(BJ)": 119.3, "r²SCAN-D4": 108.4, "LC-ωPBE-D3(BJ)": 123.5, "CCSD(T)": 132.1, "ωB97M-V in C-PCM": 129.8}, {"member": "H₂O₂, as an oxidant", "note": "Oxidation in several steps.", "ωB97M-V": 147.0, "PBE0-D3(BJ)": 129.1, "r²SCAN-D4": 87.9, "LC-ωPBE-D3(BJ)": 168.4, "CCSD(T)": 142.6, "ωB97M-V in C-PCM": 147.0}, {"member": "HO₂⁻, as an oxidant", "note": "Oxidation in several steps.", "ωB97M-V": 117.0, "PBE0-D3(BJ)": 100.9, "r²SCAN-D4": 56.0, "LC-ωPBE-D3(BJ)": 143.8, "CCSD(T)": 97.3, "ωB97M-V in C-PCM": 117.8}, {"member": "peracetic acid, as an oxidant", "note": "Oxidation in several steps.", "ωB97M-V": 134.3, "PBE0-D3(BJ)": 120.8, "r²SCAN-D4": 85.5, "LC-ωPBE-D3(BJ)": 156.6, "ωB97M-V in C-PCM": 136.8}, {"member": "H₂O₂ with F⁻, as an oxidant", "note": "Oxidation in several steps. Its zero leaves out the coming together of F⁻ and H₂O₂ from a dilute bath, whose free energy is −6 kJ/mol by ωB97M-V at 1 mol/L, from three waters round each.", "ωB97M-V": 146.3, "PBE0-D3(BJ)": 126.3, "r²SCAN-D4": 81.4, "LC-ωPBE-D3(BJ)": 172.3, "CCSD(T)": 139.1, "ωB97M-V in C-PCM": 138.9}, {"member": "H₂SO₅, as an oxidant", "note": "Oxidation in several steps. Its zero leaves out the coming together of HSO₅⁻ and H₃O⁺ from a dilute bath, whose free energy is +20 kJ/mol by ωB97M-V at 1 mol/L, from three waters round each. Its record lists a doubt.", "ωB97M-V": 153.9, "PBE0-D3(BJ)": 123.2, "r²SCAN-D4": 80.2, "LC-ωPBE-D3(BJ)": 171.2, "ωB97M-V in C-PCM": 160.3}]}, {"quantity": "the path's highest free energy above the separate reactants at 25 °C, in kJ/mol", "methods_and_checks": ["Each cluster is a free molecule, whose name gives the bond that breaks after a dash, or as atoms 1 and 2 of its SMILES, and one step's rate isn't a film's etch rate. The functionals' values are def2-TZVPD single points by PySCF 2.15.1, in SMD water unless another continuum is named, on B3LYP-D4's structures, which a learned potential proposed, and with B3LYP-D4's vibrations. Any CCSD(T) is Psi4 1.11's DLPNO, with MP2's correction to the basis limit and ωB97M-V's solvation. The separate reactants are the cluster alone, and the etchant with its waters, each at 1 mol/L but for water, which is pure. Every method's barrier is along the path whose top is the lowest found by ωB97M-V, though it may start from a minimum beside that path, and every method's highest free energy is on that same path, which needn't be the lowest by the other methods. These calculations missed their check against measurements. ωB97M-V's barriers are 13 kJ/mol (17%) off on average for molecules in water, and order 49 of 53 clearly different pairs rightly, but its differences are about as far off as the measured ones are large. Against films' etch rates it's 27 kJ/mol (30%) off for Si, Ge and their compounds, and 44 (54%) too low for metals' oxides. It orders only 24 of 35 clear pairs of films rightly, and wrongly makes nitride faster than silica in dilute HF, and Ge slower than Si in H₂O₂.", {"for": ["OH⁻", "H₃O⁺ (hydrolysis)", "water, helped by NH₃", "water, helped by ethylenediamine", "OH⁻ with N(CH₃)₄⁺"], "about": "Water's own path also runs in such a bath, so a barrier above water's doesn't mean that this etchant slows the step."}, {"for": ["H₃O⁺ (hydrolysis)"], "about": "H₃O⁺ has to stay beside the bond, and one of its own few waters attacks, so its barrier is probably higher than in a bath. "}, {"for": ["two HF", "HF with H₃O⁺", "F⁻ with NH₄⁺", "OH⁻ with N(CH₃)₄⁺", "H₂O₂ with F⁻, as an oxidant", "H₂SO₅, as an oxidant"], "about": "The etchant's parts start together, and the cost of bringing them together from a dilute bath is left out."}, {"for": ["H₂O₂, as an oxidant", "HO₂⁻, as an oxidant", "peracetic acid, as an oxidant", "H₂O₂ with F⁻, as an oxidant", "H₂SO₅, as an oxidant"], "about": "In our oxidations by peroxides, ωB97M-V is on average 14 kJ/mol (about 12% of the barrier) above CCSD(T) at 100 highest saddles whose O–O is over 1.7 Å, by up to 49, but on average level with it at 292 shorter ones. So a barrier with a long O–O is probably too high, and its choice between two mechanisms with unlike O–O lengths is unreliable."}, {"for": ["H₂O₂, as an oxidant", "HO₂⁻, as an oxidant", "peracetic acid, as an oxidant", "H₂O₂ with F⁻, as an oxidant", "H₂SO₅, as an oxidant"], "about": "The products' complex is the lowest oxidised form that was found, which may lie further steps beyond the last saddle."}], "members": [{"member": "water", "ωB97M-V": 164.6, "PBE0-D3(BJ)": 159.9, "r²SCAN-D4": 145.6, "LC-ωPBE-D3(BJ)": 162.3, "CCSD(T)": 177.2, "ωB97M-V in C-PCM": 174.2}, {"member": "OH⁻", "ωB97M-V": 122.1, "PBE0-D3(BJ)": 122.1, "r²SCAN-D4": 107.5, "LC-ωPBE-D3(BJ)": 135.0, "CCSD(T)": 127.2, "ωB97M-V in C-PCM": 113.5}, {"member": "H₃O⁺ (hydrolysis)", "PBE0-D3(BJ)": 185.9, "r²SCAN-D4": 171.3, "LC-ωPBE-D3(BJ)": 188.3, "CCSD(T)": 202.1, "ωB97M-V in C-PCM": 197.3}, {"member": "HF", "ωB97M-V": 147.1, "PBE0-D3(BJ)": 145.3, "r²SCAN-D4": 130.4, "LC-ωPBE-D3(BJ)": 148.2, "CCSD(T)": 156.2, "ωB97M-V in C-PCM": 154.7}, {"member": "F⁻", "ωB97M-V": 151.5, "PBE0-D3(BJ)": 153.3, "r²SCAN-D4": 135.7, "LC-ωPBE-D3(BJ)": 159.3, "CCSD(T)": 161.5, "ωB97M-V in C-PCM": 143.3}, {"member": "HF₂⁻", "ωB97M-V": 131.9, "PBE0-D3(BJ)": 134.7, "r²SCAN-D4": 114.4, "LC-ωPBE-D3(BJ)": 142.5, "CCSD(T)": 141.1, "ωB97M-V in C-PCM": 129.9}, {"member": "two HF", "ωB97M-V": 136.9, "PBE0-D3(BJ)": 150.0, "r²SCAN-D4": 126.0, "LC-ωPBE-D3(BJ)": 149.3, "CCSD(T)": 147.7, "ωB97M-V in C-PCM": 158.0}, {"member": "HF with H₃O⁺", "ωB97M-V": 149.6, "PBE0-D3(BJ)": 149.1, "r²SCAN-D4": 135.8, "LC-ωPBE-D3(BJ)": 153.3, "CCSD(T)": 155.0, "ωB97M-V in C-PCM": 156.9}, {"member": "F⁻ with NH₄⁺", "ωB97M-V": 161.8, "PBE0-D3(BJ)": 162.4, "r²SCAN-D4": 145.0, "LC-ωPBE-D3(BJ)": 167.6, "CCSD(T)": 173.7, "ωB97M-V in C-PCM": 154.7}, {"member": "H₃PO₄", "ωB97M-V": 166.0, "PBE0-D3(BJ)": 159.8, "r²SCAN-D4": 145.2, "LC-ωPBE-D3(BJ)": 164.3, "ωB97M-V in C-PCM": 169.0}, {"member": "water, helped by NH₃", "ωB97M-V": 147.9, "PBE0-D3(BJ)": 143.6, "r²SCAN-D4": 128.3, "LC-ωPBE-D3(BJ)": 146.7, "CCSD(T)": 158.9, "ωB97M-V in C-PCM": 154.4}, {"member": "water, helped by ethylenediamine", "ωB97M-V": 139.9, "PBE0-D3(BJ)": 137.0, "r²SCAN-D4": 122.3, "LC-ωPBE-D3(BJ)": 139.4, "ωB97M-V in C-PCM": 144.6}, {"member": "OH⁻ with N(CH₃)₄⁺", "ωB97M-V": 107.6, "PBE0-D3(BJ)": 108.5, "r²SCAN-D4": 100.5, "LC-ωPBE-D3(BJ)": 116.8, "ωB97M-V in C-PCM": 100.7}, {"member": "NH₂O⁻", "ωB97M-V": 95.1, "PBE0-D3(BJ)": 97.4, "r²SCAN-D4": 84.5, "LC-ωPBE-D3(BJ)": 99.0, "CCSD(T)": 106.9, "ωB97M-V in C-PCM": 92.9}, {"member": "H₂O₂, as an oxidant", "ωB97M-V": 147.0, "PBE0-D3(BJ)": 129.1, "r²SCAN-D4": 87.9, "LC-ωPBE-D3(BJ)": 168.4, "CCSD(T)": 142.6, "ωB97M-V in C-PCM": 147.0}, {"member": "HO₂⁻, as an oxidant", "ωB97M-V": 111.0, "PBE0-D3(BJ)": 92.0, "r²SCAN-D4": 45.8, "LC-ωPBE-D3(BJ)": 141.7, "CCSD(T)": 91.0, "ωB97M-V in C-PCM": 103.3}, {"member": "peracetic acid, as an oxidant", "ωB97M-V": 134.3, "PBE0-D3(BJ)": 120.8, "r²SCAN-D4": 85.5, "LC-ωPBE-D3(BJ)": 156.6, "ωB97M-V in C-PCM": 136.8}, {"member": "H₂O₂ with F⁻, as an oxidant", "ωB97M-V": 146.3, "PBE0-D3(BJ)": 126.3, "r²SCAN-D4": 81.4, "LC-ωPBE-D3(BJ)": 172.3, "CCSD(T)": 139.1, "ωB97M-V in C-PCM": 138.9}, {"member": "H₂SO₅, as an oxidant", "ωB97M-V": 153.9, "PBE0-D3(BJ)": 123.2, "r²SCAN-D4": 80.2, "LC-ωPBE-D3(BJ)": 171.2, "ωB97M-V in C-PCM": 160.3}]}, {"quantity": "the free energy of the whole reaction with the neutral reagent, between separate molecules with no explicit water at 25 °C, in kJ/mol", "methods_and_checks": ["Each cluster is a free molecule, whose name gives the bond that breaks after a dash, or as atoms 1 and 2 of its SMILES, and one step's rate isn't a film's etch rate. The functionals' values are def2-TZVPD single points by PySCF 2.15.1, in SMD water unless another continuum is named, on B3LYP-D4's structures, which a learned potential proposed, and with B3LYP-D4's vibrations. Any CCSD(T) is Psi4 1.11's DLPNO, with MP2's correction to the basis limit and ωB97M-V's solvation. The separate reactants are the cluster alone, and the etchant with its waters, each at 1 mol/L but for water, which is pure.", "Against eight measured equilibria, ωB97M-V's net reactions are 28 kJ/mol (109%) too favourable for the four in which HF replaces a borate's OH, and 6 (47%) off on average for the rest.", {"for": ["HF"], "about": "Against the NBS tables (Wagman et al., J. Phys. Chem. Ref. Data 11, Suppl. 2, 1982), ωB97M-V in SMD hydrates a lone HF 14 kJ/mol (43%) too weakly, and a water 4 kJ/mol (16%) too strongly, which by itself makes the side with HF too high."}], "members": [{"member": "water", "ωB97M-V": -88.0, "PBE0-D3(BJ)": -82.9, "r²SCAN-D4": -93.2, "LC-ωPBE-D3(BJ)": -83.0, "CCSD(T)": -90.8, "ωB97M-V in C-PCM": -96.9}, {"member": "HF", "ωB97M-V": -107.9, "PBE0-D3(BJ)": -101.8, "r²SCAN-D4": -116.0, "LC-ωPBE-D3(BJ)": -101.0, "CCSD(T)": -113.1, "ωB97M-V in C-PCM": -114.1}, {"member": "H₃PO₄", "ωB97M-V": -66.2, "PBE0-D3(BJ)": -61.8, "r²SCAN-D4": -71.0, "LC-ωPBE-D3(BJ)": -63.1, "CCSD(T)": -71.4, "ωB97M-V in C-PCM": -74.2}, {"member": "H₂O₂, as an oxidant", "ωB97M-V": -315.1, "PBE0-D3(BJ)": -308.8, "r²SCAN-D4": -312.2, "LC-ωPBE-D3(BJ)": -313.8, "CCSD(T)": -326.3, "ωB97M-V in C-PCM": -317.6}, {"member": "peracetic acid, as an oxidant", "ωB97M-V": -318.4, "PBE0-D3(BJ)": -309.8, "r²SCAN-D4": -306.1, "LC-ωPBE-D3(BJ)": -318.2, "CCSD(T)": -327.0, "ωB97M-V in C-PCM": -319.0}, {"member": "H₂SO₅, as an oxidant", "ωB97M-V": -337.3, "PBE0-D3(BJ)": -330.9, "r²SCAN-D4": -326.8, "LC-ωPBE-D3(BJ)": -339.5, "CCSD(T)": -346.1, "ωB97M-V in C-PCM": -338.8}], "agreement": {"margin": 4.0, "all methods": {"on_each_member's_sign": {"agree": 6, "disagree": 0}, "on_each_pair's_order": {"agree": 14, "disagree": 1}}, "PBE0-D3(BJ) against ωB97M-V": {"on_each_member's_sign": {"agree": 6, "disagree": 0}, "on_each_pair's_order": {"agree": 14, "disagree": 0, "too_close_to_tell": 1}, "mean_difference": 6.15, "mean_absolute_difference_as_percent_of_the_mean_size": 3.0, "mean_absolute_difference_in_changes_between_members_as_percent_of_their_mean_size": 1.1}, "r²SCAN-D4 against ωB97M-V": {"on_each_member's_sign": {"agree": 6, "disagree": 0}, "on_each_pair's_order": {"agree": 14, "disagree": 0, "too_close_to_tell": 1}, "mean_difference": 1.27, "mean_absolute_difference_as_percent_of_the_mean_size": 3.6, "mean_absolute_difference_in_changes_between_members_as_percent_of_their_mean_size": 7.0}, "LC-ωPBE-D3(BJ) against ωB97M-V": {"on_each_member's_sign": {"agree": 6, "disagree": 0}, "on_each_pair's_order": {"agree": 14, "disagree": 0, "too_close_to_tell": 1}, "mean_difference": 2.38, "mean_absolute_difference_as_percent_of_the_mean_size": 1.5, "mean_absolute_difference_in_changes_between_members_as_percent_of_their_mean_size": 2.7}, "CCSD(T) against ωB97M-V": {"on_each_member's_sign": {"agree": 6, "disagree": 0}, "on_each_pair's_order": {"agree": 14, "disagree": 0, "too_close_to_tell": 1}, "mean_difference": -6.97, "mean_absolute_difference_as_percent_of_the_mean_size": 3.4, "mean_absolute_difference_in_changes_between_members_as_percent_of_their_mean_size": 2.5}, "ωB97M-V in C-PCM against ωB97M-V": {"on_each_member's_sign": {"agree": 6, "disagree": 0}, "on_each_pair's_order": {"agree": 14, "disagree": 0, "too_close_to_tell": 1}, "mean_difference": -4.62, "mean_absolute_difference_as_percent_of_the_mean_size": 2.2, "mean_absolute_difference_in_changes_between_members_as_percent_of_their_mean_size": 2.9}}}]}